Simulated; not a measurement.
{"what": "the O 1s and Si 2p XPS lines at a defect", "defect": "interstitial O", "place": "2.0 Å into the Si from interface 1, Si(110) under SiO₂", "stack": "SiO₂ on Si(110)", "series": ["XPS lines: interstitial O in a stack of SiO₂ on Si(110), by its depth at interface 1, Si(110) under SiO₂"], "model": "The clean cell has 231 atoms and is 10.9 × 11.5 Å in the plane. It repeats 19 Å of Si and 12 Å of amorphous SiO₂, with no vacuum. In the plane the Si has r²SCAN's lattice constant (a = 5.444 Å). The film is one small, fully bonded network of about 2.3 g/cm³, which stands in for the glass. The channel's atoms with one, two and three bonds to O number 10, 1 and 0 at interface 1, and 10, 0 and 0 at interface 2. The cell is one of 48 networks that were annealed by switching bonds under a model of springs, with six H atoms on chosen sorts of site. The learned potential PET-MAD relaxed the lowest, and r²SCAN chose among eight for a low energy, a clean gap, a small field in the channel and a usual density. The cell was aged until 47 anneals and pushes with PET-MAD proposed nothing that r²SCAN put 0.01 eV lower. r²SCAN then relaxed its atoms and its period. A real interface has many local structures, and this is only one.", "method": "XPS binding energies by ΔSCF in VASP 6.6.1, with plane waves to 420 eV and PAW potentials, in the screened hybrid HSE06, the meta-GGA r²SCAN and the GGA PBEsol, each self-consistent. A binding energy is the total energy with one core electron taken from one atom, less the ground state's, with the atoms held. The valence electrons relax about the hole. The hole is spherical and has no spin, and the other core electrons are frozen, so there are no multiplets, spin–orbit splittings, satellites or widths. The structures were relaxed beforehand in our DFT code's HSE06. The runs have the one k-point (¼, ¼, ¼). The electron leaves the cell, and the hole's periodic images are removed by this study's own solution of Komsa and Pasquarello's model, with the layers' calculated optical permittivities. That leaves a lone hole at its nearest interface, with the thick layer on each side going on for ever, and with any layer of under 8.5 Å between them as it is. No layer has free carriers. The defect has the lowest form that a search found near its site, from starts that were built by rule or proposed by learned potentials. It's named as it was built, and its bonds show what it became. Only a few of the added and near atoms have a hole. Most near ones were picked for a bond to an added atom or for the largest change of their potential in our DFT code, so they aren't typical. Each charge has the spin that a search for lower electronic states found in our DFT code, and keeps it with the hole. Of the charges that stayed at the defect, those given are up to three that HSE06 has lowest as the Fermi level crosses the gap of Si, with the one at its top, and the neutral one of a bare O vacancy. None under −4 was tried, and those over +4 only for some impurities and added protons. The defect's own images are removed by that model too, with static permittivities, and its cell is lined up with the clean stack at the far atoms. The PAW files are H, O and Si_GW. VASP's warning from BRMIX comes once, as a charged cell's run starts from neutral atoms' densities, and is harmless there. Where mixing didn't settle, a run went on by direct minimisation, and any error from FEXCP is that first try's.", "known_errors": "Against measurements, this study's HSE06 values (r²SCAN's at metals) were off on average by 0.32 eV (28.4%) in 55 shifts of atoms at interfaces or defects (with the right sign in 50 of the 51 of 0.3 eV or more), 0.33 eV (12.1%) in 16 shifts between layers (with the right sign in 16 of the 16 of 0.3 eV or more) and 0.42 eV (42% of a typical shift of 1 eV) in 38 lines counted from another element's or from a metal's Fermi level. Our marks are 25% with nine right signs in ten for each of the first two groups, and 0.5 eV for the third. By those, the first misses. Without GeO₂'s values, whose miss led us to change Ge's PAW file, the first group was 0.29 eV (26.6%) off, and the first misses. 49 more measured values have no calculated one. A measured peak's assignment to a bonding is itself often inferred, and some were measured on another shell, as Ga's and Ge's 3d. Of the shifts in the first two groups, O's 12 were 0.50 eV (32.1%) off; Si's 36 were 0.20 eV (10.8%) off. As a test of the frozen core, HSE06's shifts between gas molecules were set against all-electron ΔSCF in PySCF: O 1s was, on average over 15 shifts, 0.02 eV (1%) off; Si 2p was, on average over 5 shifts, 0.26 eV (12%) too large. In r²SCAN, a cell of twice the area moved six shifts in three clean stacks by up to 0.04 eV (4% of a shift of 1 eV), and a 4 × 4 mesh of k-points by up to 0.01. A shift between two layers includes this model's interface dipole. Its error can only be judged from the band offsets, which have the functional's own error too. In our DFT code's HSE06 its barrier for holes from Si into amorphous SiO₂, as a mean over its interfaces, is 0.91 eV (20%) under the median of 4 laboratories' measurements. Over this study's defects the size checks average 0.02, 0.03 and 0.07 eV at charges 0, ±1 and ±2 (about 9, 3 and 6% of the initial-state changes), though far-reaching forms have none. At ±3 and ±4, where few have one, the correction for the defect's images averages 0.4 eV (25%). No higher charge has one, so those are the least sure. ", "conventions": "A shift is positive where the binding energy is higher, and counts from a layer's mean line in the clean stack: O 1s from that of the amorphous SiO₂ and Si 2p from that of the Si. A mean line is that of the layer's regular inner atoms, with their mean initial state and the mean screening of up to three of them. A shift's initial-state part is that of the core's Kohn–Sham level in the ground state, and its final-state part is the rest, which comes from how the hole is screened. Each binding energy is calculated as a difference from the same line in a gas, and put on an absolute scale by the measured O 1s at 539.9 eV in H₂O (as given in Huang, J. Chem. Theory Comput., 20, 7990, 2024) and Si 2p at 107.3 eV in SiH₄ (as given in Ozaki, arXiv:1607.05544, 2016). A shift uses no measured value. The valence edge of Si is its bulk's, at the layer's middle in the clean stack, in each functional's own bands, and a crystal's includes spin–orbit coupling. Its distance from this cell's last filled level is our DFT code's, with r²SCAN's for PBEsol. A measurement from the Fermi level is higher by that level's height over the edge. An IAO charge is an atom's charge in our DFT code's intrinsic atomic orbitals, in HSE06, without the hole. Atoms keep their numbers in the clean stack. A depth counts from the plane that divides two layers, which an interface's own atoms can lie on either side of. Both interfaces are Si(110) under SiO₂. Added atoms follow the last. A change is an atom's binding energy with the defect, less its own in the clean stack. Places in Å count from the defect's centre, with z across the layers. A size check is what a cell of twice the area, relaxed again, would add to a line's initial-state part, going by the potential at that atom in our DFT code's HSE06. The values don't include it.", "mean_lines_of_the_clean_stack": [{"line": "Si 2p", "layer": "Si", "inner_atoms": 72, "of_which_a_hole_counts_in_the_mean": 1, "shift_eV": "the zero", "Si 2p binding energy from the valence edge of Si, eV": {"HSE06": 99.14, "r²SCAN": 99.28, "PBEsol": 99.59}, "standard_deviation_of_their_initial_state_shifts_in_PBEsol_eV": 0.04, "slope_of_the_layer's_initial_state_shifts_along_z_in_PBEsol_eV_per_nm": 0.02, "part of the line that is screening by the other layers, in the continuum model, eV": 0.02}, {"line": "Si 2p", "layer": "amorphous SiO₂", "inner_atoms": 17, "of_which_a_hole_counts_in_the_mean": 3, "shift_eV": {"HSE06": 3.9, "r²SCAN": 4.02, "PBEsol": 3.65}, "Si 2p binding energy from the valence edge of Si, eV": {"HSE06": 103.04, "r²SCAN": 103.3, "PBEsol": 103.24}, "standard_deviation_of_their_initial_state_shifts_in_PBEsol_eV": 0.13, "slope_of_the_layer's_initial_state_shifts_along_z_in_PBEsol_eV_per_nm": 0.04, "part of the line that is screening by the other layers, in the continuum model, eV": -0.26}, {"line": "O 1s", "layer": "amorphous SiO₂", "inner_atoms": 34, "of_which_a_hole_counts_in_the_mean": 3, "shift_eV": "the zero", "O 1s binding energy from the valence edge of Si, eV": {"HSE06": 532.06, "r²SCAN": 532.38, "PBEsol": 532.55}, "standard_deviation_of_their_initial_state_shifts_in_PBEsol_eV": 0.11, "slope_of_the_layer's_initial_state_shifts_along_z_in_PBEsol_eV_per_nm": 0.04, "part of the line that is screening by the other layers, in the continuum model, eV": -0.22}], "the_same_atoms_in_the_clean_stack": [{"atom": "Si101", "place": "2.9 Å into the Si from interface 1", "bonds_angstrom": {"Si89": 2.331, "Si98": 2.368, "Si102": 2.371, "Si112": 2.377}, "iao_charge": -0.05, "Si 2p shift, eV": {"HSE06": -0.01, "r²SCAN": -0.01, "PBEsol": -0.01}, "parts_of_PBEsol's_shift_eV": {"initial_state": -0.06, "final_state": 0.05}}, {"atom": "Si112", "place": "1.0 Å into the Si from interface 1", "bonds_angstrom": {"O161": 1.65, "Si119": 2.347, "Si101": 2.377, "Si109": 2.386}, "iao_charge": 0.51, "Si 2p shift, eV": {"HSE06": 0.83, "r²SCAN": 0.83, "PBEsol": 0.74}, "parts_of_PBEsol's_shift_eV": {"initial_state": 0.37, "final_state": 0.37}}, {"atom": "O179", "place": "0.5 Å into the amorphous SiO₂ from interface 1", "bonds_angstrom": {"Si137": 1.615, "Si120": 1.654}, "bond_angles_degrees": [135], "iao_charge": -0.89, "O 1s shift, eV": {"HSE06": -1.0, "r²SCAN": -1.01, "PBEsol": -1.0}, "parts_of_PBEsol's_shift_eV": {"initial_state": 0.02, "final_state": -1.02}}], "with_the_defect": [{"charge": "0", "net_spin_moment_mu_B": 0, "Fermi levels at which our DFT code's HSE06 has it lowest of the charges that stayed at the defect, in eV over the valence edge of Si where that layer comes nearest, in a gap of 1.13 eV": [0.0, 1.13], "place": "2.0 Å into the Si from interface 1", "new_bonds_angstrom": {"Si101–O232": 1.62, "Si112–O232": 1.61}, "broken_bonds_angstrom": {"Si101–Si112": 3.19}, "atoms_with_a_hole": [{"atom": "O232", "which": "added", "place": "2.0 Å into the Si from interface 1", "bonds_angstrom": {"Si112": 1.612, "Si101": 1.624}, "bond_angles_degrees": [162], "iao_charge": -0.92, "O 1s shift, eV": {"HSE06": -1.38, "r²SCAN": -1.38, "PBEsol": -1.34}, "parts_of_PBEsol's_shift_eV": {"initial_state": 0.01, "final_state": -1.35}, "size_check_eV": 0.01}, {"atom": "Si101", "which": "bonded to the added O", "place": "3.2 Å into the Si from interface 1", "bonds_angstrom": {"O232": 1.624, "Si89": 2.322, "Si102": 2.339, "Si98": 2.344}, "iao_charge": 0.57, "Si 2p shift, eV": {"HSE06": 0.69, "r²SCAN": 0.72, "PBEsol": 0.63}, "parts_of_PBEsol's_shift_eV": {"initial_state": 0.3, "final_state": 0.33}, "change_eV": {"HSE06": 0.7, "r²SCAN": 0.73, "PBEsol": 0.64}, "parts_of_PBEsol's_change_eV": {"initial_state": 0.36, "final_state": 0.28}, "size_check_eV": 0.01}, {"atom": "Si112", "which": "bonded to the added O", "place": "0.6 Å into the Si from interface 1", "bonds_angstrom": {"O232": 1.612, "O161": 1.631, "Si119": 2.313, "Si109": 2.344}, "iao_charge": 0.99, "Si 2p shift, eV": {"HSE06": 1.42, "r²SCAN": 1.46, "PBEsol": 1.28}, "parts_of_PBEsol's_shift_eV": {"initial_state": 0.47, "final_state": 0.81}, "change_eV": {"HSE06": 0.59, "r²SCAN": 0.63, "PBEsol": 0.55}, "parts_of_PBEsol's_change_eV": {"initial_state": 0.1, "final_state": 0.45}, "size_check_eV": 0.02}, {"atom": "O179", "which": "4.0 Å from the defect's centre", "place": "0.4 Å into the amorphous SiO₂ from interface 1", "bonds_angstrom": {"Si137": 1.611, "Si120": 1.65}, "bond_angles_degrees": [145], "iao_charge": -0.9, "O 1s shift, eV": {"HSE06": -0.91, "r²SCAN": -0.92, "PBEsol": -0.92}, "parts_of_PBEsol's_shift_eV": {"initial_state": 0.07, "final_state": -0.99}, "change_eV": {"HSE06": 0.09, "r²SCAN": 0.09, "PBEsol": 0.08}, "parts_of_PBEsol's_change_eV": {"initial_state": 0.05, "final_state": 0.03}, "size_check_eV": 0.0}], "near_atoms_angstrom": {"O232": [0.0, 0.0, 0.0], "Si112": [0.85, 0.31, 1.33], "Si101": [-1.07, 0.14, -1.21], "O161": [-0.22, 0.78, 2.47], "Si109": [1.91, -1.78, 1.19], "Si89": [0.41, 0.16, -2.99], "Si102": [-2.38, -1.78, -1.01], "Si119": [2.11, 2.21, 0.96], "Si98": [-2.34, 2.11, -1.0], "Si137": [-1.06, 2.13, 2.8], "Si100": [3.14, -1.73, -0.85], "Si118": [0.39, -3.57, 1.01], "Si91": [1.78, -1.75, -2.8], "Si107": [-0.95, -3.65, -0.91], "O170": [-2.6, -1.86, 2.3], "Si85": [1.78, 2.09, -2.85], "O179": [-2.58, 1.98, 2.3]}, "PBEsol's initial-state changes of the near atoms' lines, with no hole, eV": {"Si112 2p": 0.1, "Si101 2p": 0.36, "O161 1s": 0.04, "Si109 2p": -0.11, "Si89 2p": -0.13, "Si102 2p": -0.19, "Si119 2p": -0.12, "Si98 2p": -0.15, "Si137 2p": 0.02, "Si100 2p": 0.01, "Si118 2p": 0.08, "Si91 2p": 0.03, "Si107 2p": 0.05, "O170 1s": 0.03, "Si85 2p": 0.03, "O179 1s": 0.05}}], "agreement_of_the_functionals_on_the_changes": {"margin": 0.1, "all methods": {"on_each_atom's_sign": {"agree": 2, "disagree": 0, "too_close_to_tell": 1}, "on_each_pair's_order": {"agree": 2, "disagree": 0, "too_close_to_tell": 1}}, "r²SCAN against HSE06": {"on_each_atom's_sign": {"agree": 2, "disagree": 0, "too_close_to_tell": 1}, "on_each_pair's_order": {"agree": 2, "disagree": 0, "too_close_to_tell": 1}, "mean_difference": 0.0233, "mean_absolute_difference_as_percent_of_the_mean_size": 5.1, "mean_absolute_difference_in_changes_between_atoms_as_percent_of_their_mean_size": 6.6}, "PBEsol against HSE06": {"on_each_atom's_sign": {"agree": 2, "disagree": 0, "too_close_to_tell": 1}, "on_each_pair's_order": {"agree": 2, "disagree": 0, "too_close_to_tell": 1}, "mean_difference": -0.0367, "mean_absolute_difference_as_percent_of_the_mean_size": 8.0, "mean_absolute_difference_in_changes_between_atoms_as_percent_of_their_mean_size": 8.2}}, "median minutes for one hole on 32 CPUs, with each functional starting from the last one's orbitals": {"PBEsol": 3.1, "r²SCAN": 4.0, "HSE06": 13.1}, "run_times": ["single points of the ground state in VASP, in PBEsol, then r²SCAN, then HSE06, 2 runs (231 to 232 atoms): 1,434 to 1,675 s each on 32 vCPUs (AMD EPYC).", "single points with a core hole in VASP, in PBEsol, then r²SCAN, then HSE06, 14 runs (231 to 232 atoms): 803 to 1,878 s each on 32 vCPUs (AMD EPYC, Intel Xeon)."]}